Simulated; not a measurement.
{"formula": "V2MnRh", "space_group": "P4/mmm", "property": "plasma frequency and Fermi velocity", "method": {"name": "r²SCAN", "program": "The DFT code and BoltzTraP2 26.3.1", "known_error": "In our tests on 28 metals, its plasma frequencies missed the measured ones by 13% in the median and were mostly too high, most of all in the magnets Fe and FeSn, at 1.7 and 2.6 times the measured."}, "notes": ["BoltzTraP2 interpolated the bands from 845 irreducible k-points. The sums over the Fermi surface are at 300 K, without spin–orbit coupling. The plasma frequency is Drude's, unscreened. All electrons are taken to have one mean free path λ, which isn't calculated. Correlations that make electrons heavier are left out.", "These are the figures of the magnetic order that is given, and can change much with that order.", "The remaining notes are on the crystal's structure and ground state.", "r²SCAN can give a metal moments that are too large, or that the real one lacks, and can choose the wrong order.", "r²SCAN's large moments on V made several metals' volumes over 5% too large in our tests."], "values": {"plasma_frequency_eV": 4.96, "rms_fermi_velocity_1e5_m_per_s": 4.03, "resistivity_times_mean_free_path_1e-16_ohm_m2": 8.84, "lowest_plasma_frequency_eV": 4.79, "highest_plasma_frequency_eV": 5.29, "resistivity_times_mean_free_path_along_best_axis_1e-16_ohm_m2": 8.48, "resistivity_times_mean_free_path_along_worst_axis_1e-16_ohm_m2": 9.04, "spin_polarisation_of_current_percent": -8}, "structure": {"cell": {"a": 2.961, "c": 6.165}, "sites": [["V", "2g", 0, 0, 0.2395], ["Mn", "1c", 0.5, 0.5, 0], ["Rh", "1d", 0.5, 0.5, 0.5]], "relaxed_in": "r²SCAN", "starting_structure": "a calculated one from the Alexandria database"}, "ground_state": {"method": "r²SCAN", "program": "dft", "energy_above_hull_meV_per_atom": 93, "magnetic_order": "ferrimagnetic"}, "notes_on_the_results": {"notes": ["The plasma frequency is 4.79 eV in the ab plane and 5.29 along c, with a root mean square of 4.96.", "The resistivity times λ is 9.04 × 10⁻¹⁶ Ω m² in the ab plane and 8.48 along c, with a harmonic mean of 8.84.", "The mean plasma frequency is 3.36 eV for the majority spin and 3.65 eV for the minority spin, which add in squares. In these sums the two spins have 0.48 and 0.30 states per eV and atom, with root-mean-square velocities of 3.48 and 4.81 × 10⁵ m/s. With one relaxation time, the current's spin polarisation is 8%, in favour of the minority spin."]}, "run_times": {"this_property": ["r²SCAN single point with band energies, 5 runs (4 atoms, 3,872 k-points, spin-polarised): from 10 s to 14 s (both of those: bands at 320 k-points) on 16 vCPUs (AMD EPYC), summing to 58 s.", "BoltzTraP2, band interpolation and Boltzmann transport, 3 runs (4 atoms, 11 bands): from 11 s (135 irreducible k-points) to 19 s (845 irreducible k-points) on 4 vCPUs (AMD EPYC), summing to 43 s.", "Together these used 18 vCPU-minutes."]}}